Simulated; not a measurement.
{"material": "Cu₂Sb on BeTe(001)", "family": "metallic compounds on III–V and II–VI semiconductors", "design": {"semiconductor": "BeTe", "face": "(001)", "contact": "Cu2Sb"}, "name": "Cu₂Sb on BeTe(001)", "semiconductor": "BeTe", "semiconductor_face": "(001)", "contact": "Cu2Sb", "contact_structure": "relaxed from COD 9008317", "contact_space_group": "P4/nmm", "spin": "none, so any magnetic order is left out", "terminating_element": null, "segregated_element": null, "method": "Periodic cells of alternating semiconductor and contact, each with two interfaces and its own orientation of the contact, which takes the strain. The learned potential PET-MAD chose each cell's endings and arrangement. Our DFT code then relaxed all but the semiconductor's middle in r²SCAN (PAW, 480 eV). A barrier joins r²SCAN's Fermi level to the bulk's HSE06 band edges through the electrostatic potential in that middle, with spin–orbit coupling in the valence edge. It and the interface energy are means of the cell's two interfaces. The interface energy is against the bulk semiconductor and the strained contact, whose strain energy is the learned potential's, at the chemical potentials given, which are in the middle of any range that is left free, and against the pure element for any added atoms. That with no reservoir has each cell at the potentials that favour it least, of those that the two crystals allow. A relaxation has settled once its forces are under 0.12 eV/Å and the next step promises under 0.03 eV, or once they are under 0.35 eV/Å and two steps have gained under 0.03 eV.", "check_against_measurements": {"summary": "This method failed its comparison with measurements on such contacts. Against 47 published barriers of cleanly laid contacts on III–V crystals, nearly all pure metals and two on an antimony-covered face, it was 0.30 eV off (root mean square), and 0.19 eV too low on average. The difference between two contacts on one crystal was 0.22 eV off, which is worse than the 0.17 eV of predicting none, though the difference between two semiconductors under one metal did beat that. These compounds, the ordered alloys and interface energies are unchecked. So these values are this method's, and aren't known to be a real contact's.", "properties": {}}, "notes": ["every interface is clean and at 0 K; the search lets the outer 3 to 4 Å of each crystal mix, which for a reactive metal can take up most or all of the contact, as that may be only 11 Å thick", "the search is short and can miss the lowest arrangement, and the barriers have no image lowering or band bending", "the k-mesh is shifted to leave out the zone's centre, so states at a band's very edge aren't sampled; a negative barrier means that the Fermi level lies in the band, and its size is rough", "VASP supplied the band edges' small steps from the k-mesh to the true extrema, and the spin–orbit shift", "the comparison with measurements above has no II–VI crystal; in a separate one, electron barriers on ZnS, ZnTe and CdTe were nearly 0.4 eV too low"], "caution": "Some of these results are doubtful; see the notes after them.", "electron_barrier_eV": 1.89, "hole_barrier_eV": 0.52, "hse06_band_gap_eV": 2.41, "interface_energy_J_per_m2": 0.64, "interface_energy_with_no_reservoir_J_per_m2": 0.89, "values_are": "means over the cells", "cells_without_a_result": 0, "barrier_standard_error_eV": 0.1, "barrier_standard_error_is": "from the 0.14 eV by which such a contact's cells usually scatter", "chemical_potentials_against_the_elements_eV": {"Be": -0.47, "Te": -0.47, "Cu": 0.03, "Sb": 0.03}, "cells": [{"contact_face": "(001)", "contact_strains_percent": [-0.0, -0.0], "area_angstrom2": 64.1, "formula": "Be32Cu32Sb16Te36", "electron_barrier_eV": 1.81, "hole_barrier_eV": 0.6, "interface_energy_J_per_m2": 0.42, "k_mesh": [4, 4, 1], "largest_force_eV_per_angstrom": 0.031, "relaxation_settled": true, "thickest_mixed_layer_angstrom": 0.0, "contact_atoms": 48, "contact_atoms_over_3.6_angstrom_from_the_semiconductors": 32, "structure_from_the_learned_potential": {"lattice_angstrom": [[8.005, 0.0, 0.0], [0.0, 8.005, 0.0], [-2.005, 2.016, 37.599]], "species": ["Sb", "Sb", "Sb", "Sb", "Cu", "Cu", "Cu", "Cu", "Cu", "Cu", "Cu", "Cu", "Te", "Te", "Te", "Te", "Be", "Be", "Be", "Be", "Te", "Te", "Te", "Te", "Be", "Be", "Be", "Be", "Te", "Te", "Te", "Te", "Be", "Be", "Be", "Be", "Te", "Te", "Te", "Te", "Be", "Be", "Be", "Be", "Te", "Te", "Te", "Te", "Be", "Be", "Be", "Be", "Te", "Te", "Te", "Te", "Be", "Be", "Be", "Be", "Te", "Te", "Te", "Te", "Be", "Be", "Be", "Be", "Te", "Te", "Te", "Te", "Be", "Be", "Be", "Be", "Te", "Te", "Te", "Te", "Cu", "Cu", "Cu", "Cu", "Cu", "Cu", "Cu", "Cu", "Sb", "Sb", "Sb", "Sb", "Sb", "Sb", "Sb", "Sb", "Cu", "Cu", "Cu", "Cu", "Cu", "Cu", "Cu", "Cu", "Cu", "Cu", "Cu", "Cu", "Cu", "Cu", "Cu", "Cu", "Sb", "Sb", "Sb", "Sb"], "cartesian_positions_angstrom": [[6.007, 4.001, -14.588], [2.005, 4.003, -14.587], [2.004, 7.998, -14.587], [6.006, 8.004, -14.587], [0.007, 2.0, -14.339], [3.977, 1.999, -14.338], [4.006, 6.002, -14.338], [7.986, 6.002, -14.337], [4.008, 4.002, -12.894], [8.008, 4.001, -12.894], [8.007, 0.0, -12.894], [4.007, 8.004, -12.894], [0.003, 6.005, -11.312], [4.006, 2.002, -11.312], [4.006, 6.004, -11.312], [8.008, 2.002, -11.312], [6.007, 6.004, -9.922], [2.005, 6.004, -9.922], [2.005, 2.002, -9.922], [6.007, 2.002, -9.922], [2.004, 0.0, -8.494], [6.006, 8.005, -8.494], [2.004, 4.003, -8.495], [6.006, 4.002, -8.495], [4.004, 0.001, -7.078], [0.002, 0.001, -7.078], [4.004, 4.004, -7.08], [8.007, 4.004, -7.079], [4.003, 6.003, -5.661], [4.003, 2.002, -5.661], [0.001, 6.003, -5.661], [0.001, 2.002, -5.661], [6.004, 2.001, -4.245], [6.004, 6.004, -4.245], [2.001, 2.001, -4.245], [2.001, 6.004, -4.245], [6.004, 4.002, -2.83], [6.004, 8.005, -2.83], [2.001, 4.002, -2.83], [2.001, 8.005, -2.83], [0.0, 0.0, -1.415], [0.0, 4.002, -1.415], [4.002, 0.0, -1.415], [4.002, 4.002, -1.415], [0.0, 2.001, 0.0], [0.0, 6.004, 0.0], [4.002, 2.001, 0.0], [4.002, 6.004, 0.0], [2.001, 6.004, 1.415], [2.001, 2.001, 1.415], [6.004, 6.004, 1.415], [6.004, 2.001, 1.415], [2.001, 8.005, 2.83], [2.001, 4.002, 2.83], [6.004, 8.005, 2.83], [6.004, 4.002, 2.83], [4.002, 4.002, 4.245], [4.002, 0.0, 4.245], [8.005, 4.002, 4.245], [8.005, 0.0, 4.245], [4.001, 6.002, 5.66], [4.001, 2.0, 5.66], [-0.001, 6.002, 5.66], [-0.001, 2.0, 5.66], [1.999, 6.003, 7.078], [1.999, 2.0, 7.078], [6.001, 6.002, 7.078], [6.001, 2.0, 7.078], [6.0, 4.0, 8.492], [1.998, 4.0, 8.492], [1.998, -0.003, 8.493], [6.0, -0.002, 8.492], [8.001, 4.001, 9.921], [3.998, 4.001, 9.921], [8.0, -0.002, 9.921], [3.998, -0.002, 9.921], [4.0, 1.998, 11.308], [-0.003, 1.998, 11.308], [8.001, 6.0, 11.308], [3.999, 6.0, 11.307], [1.998, 1.991, 12.89], [6.0, 1.991, 12.89], [1.997, 5.994, 12.89], [5.999, 5.994, 12.89], [-0.005, 1.967, 14.335], [7.998, 5.969, 14.335], [3.997, 1.969, 14.335], [3.996, 5.967, 14.335], [1.988, 3.991, 14.581], [5.99, 3.991, 14.582], [5.997, 7.994, 14.582], [1.996, 7.994, 14.582], [8.007, 6.013, 16.993], [8.007, 2.01, 16.993], [4.005, 6.012, 16.993], [4.005, 2.01, 16.993], [6.006, 0.007, 17.147], [6.009, 4.01, 17.147], [2.004, 0.007, 17.147], [2.006, 4.01, 17.146], [6.004, 6.01, 18.797], [6.004, 2.007, 18.797], [2.001, 6.009, 18.796], [2.001, 2.008, 18.797], [8.006, 0.007, 18.795], [8.008, 4.009, 18.797], [4.004, 0.006, 18.796], [4.005, 4.009, 18.796], [8.005, 6.013, 20.447], [8.006, 2.007, 20.447], [4.003, 6.008, 20.447], [4.004, 2.009, 20.447], [6.005, 0.008, 20.6], [6.008, 4.01, 20.6], [2.005, 0.008, 20.6], [2.004, 4.01, 20.601]]}, "structure_relaxed_in_r2scan": {"lattice_angstrom": [[8.005, 0.0, 0.0], [0.0, 8.005, 0.0], [-1.997, 2.004, 37.527]], "species": ["Sb", "Sb", "Sb", "Sb", "Cu", "Cu", "Cu", "Cu", "Cu", "Cu", "Cu", "Cu", "Te", "Te", "Te", "Te", "Be", "Be", "Be", "Be", "Te", "Te", "Te", "Te", "Be", "Be", "Be", "Be", "Te", "Te", "Te", "Te", "Be", "Be", "Be", "Be", "Te", "Te", "Te", "Te", "Be", "Be", "Be", "Be", "Te", "Te", "Te", "Te", "Be", "Be", "Be", "Be", "Te", "Te", "Te", "Te", "Be", "Be", "Be", "Be", "Te", "Te", "Te", "Te", "Be", "Be", "Be", "Be", "Te", "Te", "Te", "Te", "Be", "Be", "Be", "Be", "Te", "Te", "Te", "Te", "Cu", "Cu", "Cu", "Cu", "Cu", "Cu", "Cu", "Cu", "Sb", "Sb", "Sb", "Sb", "Sb", "Sb", "Sb", "Sb", "Cu", "Cu", "Cu", "Cu", "Cu", "Cu", "Cu", "Cu", "Cu", "Cu", "Cu", "Cu", "Cu", "Cu", "Cu", "Cu", "Sb", "Sb", "Sb", "Sb"], "cartesian_positions_angstrom": [[6.006, 4.002, -14.57], [2.003, 4.0, -14.571], [2.003, 8.005, -14.571], [6.006, 8.002, -14.57], [-0.001, 2.0, -14.298], [3.998, 2.0, -14.298], [4.001, 6.002, -14.298], [8.002, 6.002, -14.298], [4.007, 4.002, -12.857], [8.008, 4.002, -12.857], [8.008, -0.001, -12.857], [4.006, 8.004, -12.857], [0.002, 6.003, -11.318], [4.004, 2.001, -11.319], [4.004, 6.003, -11.318], [8.007, 2.001, -11.319], [6.006, 6.003, -9.924], [2.003, 6.003, -9.924], [2.003, 2.001, -9.924], [6.006, 2.001, -9.925], [2.002, -0.0, -8.506], [6.005, 8.005, -8.506], [2.003, 4.002, -8.505], [6.005, 4.002, -8.505], [4.004, 0.0, -7.085], [0.001, 0.0, -7.084], [4.004, 4.002, -7.084], [8.006, 4.003, -7.084], [4.003, 6.004, -5.667], [4.003, 2.001, -5.667], [0.0, 6.004, -5.667], [0.0, 2.001, -5.667], [6.004, 2.001, -4.245], [6.004, 6.004, -4.245], [2.001, 2.001, -4.245], [2.001, 6.004, -4.245], [6.004, 4.002, -2.83], [6.004, 8.005, -2.83], [2.001, 4.002, -2.83], [2.001, 8.005, -2.83], [0.0, 0.0, -1.415], [0.0, 4.002, -1.415], [4.002, 0.0, -1.415], [4.002, 4.002, -1.415], [0.0, 2.001, 0.0], [0.0, 6.004, 0.0], [4.002, 2.001, 0.0], [4.002, 6.004, 0.0], [2.001, 6.004, 1.415], [2.001, 2.001, 1.415], [6.004, 6.004, 1.415], [6.004, 2.001, 1.415], [2.001, 8.005, 2.83], [2.001, 4.002, 2.83], [6.004, 8.005, 2.83], [6.004, 4.002, 2.83], [4.002, 4.002, 4.245], [4.002, 0.0, 4.245], [8.005, 4.002, 4.245], [8.005, 0.0, 4.245], [4.002, 6.003, 5.669], [4.002, 2.001, 5.669], [-0.0, 6.003, 5.669], [-0.0, 2.001, 5.669], [2.001, 6.002, 7.09], [2.001, 2.001, 7.089], [6.003, 6.003, 7.09], [6.003, 2.0, 7.09], [6.004, 4.001, 8.514], [2.001, 4.001, 8.514], [2.001, -0.001, 8.513], [6.004, -0.001, 8.514], [8.004, 4.001, 9.937], [4.002, 4.001, 9.937], [8.004, -0.002, 9.937], [4.002, -0.002, 9.936], [4.003, 1.999, 11.334], [0.0, 1.999, 11.334], [8.005, 6.002, 11.334], [4.003, 6.002, 11.334], [2.001, 2.003, 12.876], [6.004, 2.003, 12.876], [2.001, 6.005, 12.876], [6.004, 6.005, 12.876], [0.001, 1.99, 14.321], [8.005, 5.995, 14.321], [4.003, 1.993, 14.321], [4.003, 5.993, 14.322], [2.003, 4.002, 14.595], [6.006, 4.002, 14.595], [6.004, 8.004, 14.596], [2.002, 8.004, 14.596], [8.007, 6.004, 16.977], [8.007, 2.001, 16.977], [4.005, 6.003, 16.977], [4.004, 2.001, 16.977], [6.005, 0.0, 17.168], [6.008, 4.003, 17.167], [2.004, 0.001, 17.168], [2.004, 4.003, 17.167], [6.006, 6.005, 18.779], [6.006, 2.003, 18.779], [2.003, 6.005, 18.779], [2.003, 2.003, 18.779], [8.007, 0.002, 18.779], [8.009, 4.005, 18.78], [4.005, 0.002, 18.78], [4.006, 4.005, 18.779], [8.007, 6.008, 20.389], [8.007, 2.004, 20.389], [4.004, 6.006, 20.389], [4.004, 2.006, 20.389], [6.006, 0.002, 20.58], [6.007, 4.005, 20.58], [2.003, 0.002, 20.58], [2.004, 4.005, 20.58]]}}, {"contact_face": "(001)", "contact_strains_percent": [-0.0, -0.0], "area_angstrom2": 80.1, "formula": "Be40Cu56Sb31Te45", "electron_barrier_eV": 1.97, "hole_barrier_eV": 0.44, "interface_energy_J_per_m2": 0.86, "k_mesh": [4, 4, 1], "largest_force_eV_per_angstrom": 0.049, "relaxation_settled": true, "thickest_mixed_layer_angstrom": 0.0, "contact_atoms": 87, "contact_atoms_over_3.6_angstrom_from_the_semiconductors": 74, "structure_from_the_learned_potential": {"lattice_angstrom": [[4.002, 8.005, 0.0], [-8.005, 4.002, 0.0], [0.575, 3.735, 43.899]], "species": ["Cu", "Cu", "Sb", "Sb", "Sb", "Sb", "Sb", "Cu", "Cu", "Cu", "Cu", "Cu", "Cu", "Cu", "Cu", "Te", "Te", "Te", "Te", "Te", "Be", "Be", "Be", "Be", "Be", "Te", "Te", "Te", "Te", "Te", "Be", "Be", "Be", "Be", "Be", "Te", "Te", "Te", "Te", "Te", "Be", "Be", "Be", "Be", "Be", "Te", "Te", "Te", "Te", "Te", "Be", "Be", "Be", "Be", "Be", "Te", "Te", "Te", "Te", "Te", "Be", "Be", "Be", "Be", "Be", "Te", "Te", "Te", "Te", "Te", "Be", "Be", "Be", "Be", "Be", "Te", "Te", "Te", "Te", "Te", "Be", "Be", "Be", "Be", "Be", "Te", "Te", "Te", "Te", "Te", "Be", "Be", "Be", "Be", "Be", "Te", "Te", "Te", "Te", "Te", "Cu", "Cu", "Cu", "Sb", "Sb", "Sb", "Sb", "Sb", "Sb", "Cu", "Cu", "Cu", "Sb", "Cu", "Sb", "Sb", "Cu", "Cu", "Cu", "Sb", "Sb", "Cu", "Cu", "Cu", "Cu", "Cu", "Cu", "Cu", "Cu", "Cu", "Cu", "Cu", "Cu", "Cu", "Cu", "Cu", "Cu", "Sb", "Sb", "Sb", "Sb", "Sb", "Sb", "Sb", "Sb", "Sb", "Sb", "Cu", "Cu", "Cu", "Cu", "Cu", "Cu", "Cu", "Cu", "Cu", "Cu", "Cu", "Cu", "Cu", "Cu", "Cu", "Cu", "Cu", "Cu", "Cu", "Cu", "Sb", "Sb", "Sb", "Sb", "Sb"], "cartesian_positions_angstrom": [[-3.367, 4.616, -15.544], [-0.189, 7.705, -15.436], [-7.157, 3.961, -14.796], [-1.562, 2.996, -14.689], [-5.117, 6.207, -14.623], [-2.288, 9.053, -14.65], [1.399, 5.84, -14.458], [2.169, 8.379, -14.668], [-1.283, 5.668, -14.487], [-3.885, 1.954, -14.199], [-3.636, 4.159, -13.084], [-3.933, 7.939, -12.988], [0.287, 7.857, -12.933], [-0.144, 4.142, -12.884], [3.518, 7.954, -12.648], [-3.976, 2.039, -11.458], [0.003, 2.073, -11.364], [-4.038, 9.9, -11.306], [-3.956, 5.985, -11.315], [-0.004, 6.033, -11.185], [-1.998, 10.011, -9.998], [-1.984, 2.035, -9.974], [-6.008, 5.991, -9.961], [2.031, 5.959, -9.853], [-2.019, 6.03, -9.845], [-5.997, 3.991, -8.533], [2.01, 8.028, -8.514], [-1.991, 8.048, -8.487], [-2.013, 3.995, -8.484], [-6.002, 7.962, -8.47], [0.007, 0.005, -7.101], [0.017, 8.014, -7.085], [-4.014, 4.001, -7.084], [-3.998, 8.012, -7.072], [-0.005, 3.989, -7.072], [-0.0, 10.008, -5.657], [-4.0, 6.004, -5.66], [-4.003, 10.014, -5.662], [0.002, 1.992, -5.656], [0.002, 6.003, -5.667], [2.001, 6.004, -4.245], [-2.001, 2.001, -4.245], [-2.001, 6.004, -4.245], [-2.001, 10.006, -4.245], [-6.004, 6.004, -4.245], [2.001, 8.005, -2.83], [-2.001, 4.002, -2.83], [-2.001, 8.005, -2.83], [-6.004, 4.002, -2.83], [-6.004, 8.005, -2.83], [-4.002, 8.005, -1.415], [0.0, 0.0, -1.415], [0.0, 4.002, -1.415], [0.0, 8.005, -1.415], [-4.002, 4.002, -1.415], [-4.002, 10.006, 0.0], [0.0, 2.001, 0.0], [0.0, 6.004, 0.0], [0.0, 10.006, 0.0], [-4.002, 6.004, 0.0], [-2.001, 6.004, 1.415], [-2.001, 10.006, 1.415], [-6.004, 6.004, 1.415], [2.001, 6.004, 1.415], [-2.001, 2.001, 1.415], [-2.001, 8.005, 2.83], [-6.004, 4.002, 2.83], [-6.004, 8.005, 2.83], [2.001, 8.005, 2.83], [-2.001, 4.002, 2.83], [0.0, 4.002, 4.245], [0.0, 8.005, 4.245], [-4.002, 4.002, 4.245], [-4.002, 8.005, 4.245], [4.002, 8.005, 4.245], [0.001, 6.006, 5.65], [-0.004, 10.006, 5.657], [-4.0, 6.002, 5.671], [-4.017, 10.003, 5.66], [0.006, 2.0, 5.652], [-2.013, 9.999, 7.07], [-1.995, 1.992, 7.068], [-1.987, 6.003, 7.082], [1.984, 6.022, 7.087], [-6.012, 6.007, 7.091], [-1.96, 3.985, 8.475], [-6.046, 3.986, 8.486], [1.98, 4.024, 8.506], [-1.987, 8.004, 8.495], [2.001, 8.017, 8.51], [-3.974, 3.961, 9.814], [-3.983, 8.054, 9.906], [0.002, 8.039, 9.934], [-0.016, 3.917, 9.987], [3.964, 7.99, 9.998], [-4.327, 5.963, 11.117], [-3.993, 2.061, 11.322], [0.051, 5.996, 11.292], [-0.028, 1.935, 11.463], [-3.941, 10.0, 11.418], [2.062, 5.536, 12.886], [-1.929, 10.751, 12.89], [-2.114, 2.077, 13.041], [-2.352, 6.497, 13.0], [-6.507, 4.976, 14.215], [1.393, 7.578, 14.475], [-1.457, 4.176, 14.485], [-5.027, 7.489, 14.464], [-1.145, 9.018, 14.668], [0.918, 5.055, 14.926], [-0.867, 1.443, 15.034], [-3.378, 2.788, 15.411], [-4.809, 4.589, 16.89], [-7.5, 5.012, 17.076], [-3.855, 10.17, 16.923], [-1.601, 6.995, 16.974], [1.263, 6.586, 17.024], [-4.32, 7.387, 17.042], [-2.032, 4.264, 17.071], [0.931, 3.786, 17.142], [-2.25, 1.288, 17.281], [-1.04, 9.86, 17.19], [-0.75, 2.722, 18.92], [-3.222, 5.783, 18.807], [2.576, 5.026, 18.813], [-0.006, 8.066, 18.829], [-6.324, 3.41, 18.802], [2.995, 7.638, 18.856], [-3.521, 3.085, 18.875], [-5.875, 6.17, 18.845], [-0.375, 5.404, 18.83], [-2.727, 8.585, 18.792], [-2.325, 1.317, 20.364], [-4.764, 4.583, 20.493], [0.937, 3.82, 20.446], [-1.586, 6.98, 20.446], [-3.836, 10.141, 20.457], [0.478, 1.016, 20.624], [-1.971, 4.263, 20.679], [-4.313, 7.386, 20.677], [1.284, 6.552, 20.632], [-1.091, 9.786, 20.62], [-2.322, 1.397, 23.032], [-4.729, 4.565, 23.112], [0.864, 3.786, 23.106], [-1.47, 7.038, 23.082], [-3.928, 10.194, 23.063], [0.427, 0.95, 23.248], [-1.859, 4.189, 23.303], [-4.391, 7.361, 23.338], [1.293, 6.642, 23.249], [-1.1, 9.813, 23.285], [-0.735, 2.518, 24.913], [-3.065, 5.785, 24.834], [2.452, 5.064, 24.894], [0.139, 8.257, 24.935], [-6.387, 3.379, 24.908], [2.853, 7.782, 24.887], [-3.464, 2.981, 24.89], [-6.063, 6.087, 24.887], [-0.224, 5.5, 24.9], [-2.739, 8.607, 24.837], [-2.33, 1.398, 26.75], [-4.793, 4.61, 26.596], [0.865, 3.801, 26.57], [-1.48, 7.046, 26.567], [-3.899, 10.152, 26.675], [0.409, 0.918, 26.772], [-1.854, 4.238, 26.61], [-4.377, 7.321, 26.545], [1.348, 6.654, 26.802], [-1.125, 9.842, 26.722]]}, "structure_relaxed_in_r2scan": {"lattice_angstrom": [[4.002, 8.005, 0.0], [-8.005, 4.002, 0.0], [0.526, 3.741, 43.926]], "species": ["Cu", "Cu", "Sb", "Sb", "Sb", "Sb", "Sb", "Cu", "Cu", "Cu", "Cu", "Cu", "Cu", "Cu", "Cu", "Te", "Te", "Te", "Te", "Te", "Be", "Be", "Be", "Be", "Be", "Te", "Te", "Te", "Te", "Te", "Be", "Be", "Be", "Be", "Be", "Te", "Te", "Te", "Te", "Te", "Be", "Be", "Be", "Be", "Be", "Te", "Te", "Te", "Te", "Te", "Be", "Be", "Be", "Be", "Be", "Te", "Te", "Te", "Te", "Te", "Be", "Be", "Be", "Be", "Be", "Te", "Te", "Te", "Te", "Te", "Be", "Be", "Be", "Be", "Be", "Te", "Te", "Te", "Te", "Te", "Be", "Be", "Be", "Be", "Be", "Te", "Te", "Te", "Te", "Te", "Be", "Be", "Be", "Be", "Be", "Te", "Te", "Te", "Te", "Te", "Cu", "Cu", "Cu", "Sb", "Sb", "Sb", "Sb", "Sb", "Sb", "Cu", "Cu", "Cu", "Sb", "Cu", "Sb", "Sb", "Cu", "Cu", "Cu", "Sb", "Sb", "Cu", "Cu", "Cu", "Cu", "Cu", "Cu", "Cu", "Cu", "Cu", "Cu", "Cu", "Cu", "Cu", "Cu", "Cu", "Cu", "Sb", "Sb", "Sb", "Sb", "Sb", "Sb", "Sb", "Sb", "Sb", "Sb", "Cu", "Cu", "Cu", "Cu", "Cu", "Cu", "Cu", "Cu", "Cu", "Cu", "Cu", "Cu", "Cu", "Cu", "Cu", "Cu", "Cu", "Cu", "Cu", "Cu", "Sb", "Sb", "Sb", "Sb", "Sb"], "cartesian_positions_angstrom": [[-3.371, 4.628, -15.598], [-0.184, 7.717, -15.427], [-7.211, 3.954, -14.83], [-1.611, 3.004, -14.677], [-5.072, 6.194, -14.591], [-2.266, 9.081, -14.657], [1.378, 5.843, -14.433], [2.137, 8.387, -14.637], [-1.291, 5.648, -14.544], [-3.87, 1.92, -14.059], [-3.594, 4.201, -13.088], [-3.896, 7.969, -12.982], [0.353, 7.827, -12.874], [-0.219, 4.15, -12.856], [3.527, 7.954, -12.65], [-3.982, 2.057, -11.434], [-0.008, 2.065, -11.36], [-4.036, 9.919, -11.293], [-3.959, 6.009, -11.322], [-0.002, 6.01, -11.163], [-2.005, 10.016, -9.975], [-1.984, 2.034, -9.957], [-6.013, 6.009, -9.95], [2.029, 5.948, -9.839], [-2.018, 6.026, -9.834], [-6.003, 4.002, -8.532], [2.007, 8.023, -8.516], [-1.992, 8.043, -8.484], [-2.021, 3.998, -8.478], [-6.0, 7.965, -8.458], [0.002, 0.006, -7.098], [0.015, 8.012, -7.08], [-4.02, 4.002, -7.078], [-3.995, 8.01, -7.062], [-0.007, 3.99, -7.066], [-0.002, 10.008, -5.66], [-3.999, 6.003, -5.659], [-4.004, 10.016, -5.665], [-0.001, 1.993, -5.658], [0.002, 6.005, -5.667], [2.001, 6.004, -4.245], [-2.001, 2.001, -4.245], [-2.001, 6.004, -4.245], [-2.001, 10.006, -4.245], [-6.004, 6.004, -4.245], [2.001, 8.005, -2.83], [-2.001, 4.002, -2.83], [-2.001, 8.005, -2.83], [-6.004, 4.002, -2.83], [-6.004, 8.005, -2.83], [-4.002, 8.005, -1.415], [0.0, 0.0, -1.415], [0.0, 4.002, -1.415], [0.0, 8.005, -1.415], [-4.002, 4.002, -1.415], [-4.002, 10.006, 0.0], [0.0, 2.001, 0.0], [0.0, 6.004, 0.0], [0.0, 10.006, 0.0], [-4.002, 6.004, 0.0], [-2.001, 6.004, 1.415], [-2.001, 10.006, 1.415], [-6.004, 6.004, 1.415], [2.001, 6.004, 1.415], [-2.001, 2.001, 1.415], [-2.001, 8.005, 2.83], [-6.004, 4.002, 2.83], [-6.004, 8.005, 2.83], [2.001, 8.005, 2.83], [-2.001, 4.002, 2.83], [0.0, 4.002, 4.245], [0.0, 8.005, 4.245], [-4.002, 4.002, 4.245], [-4.002, 8.005, 4.245], [4.002, 8.005, 4.245], [-0.004, 6.007, 5.653], [-0.004, 10.006, 5.657], [-4.006, 6.002, 5.669], [-4.016, 10.003, 5.66], [0.002, 1.999, 5.654], [-2.014, 9.998, 7.064], [-1.998, 1.99, 7.062], [-1.994, 6.001, 7.073], [1.982, 6.017, 7.08], [-6.013, 6.001, 7.084], [-1.978, 3.982, 8.467], [-6.047, 3.984, 8.481], [1.98, 4.02, 8.496], [-2.0, 8.001, 8.485], [1.989, 8.016, 8.5], [-3.987, 3.961, 9.81], [-3.992, 8.032, 9.886], [-0.011, 8.038, 9.918], [-0.02, 3.931, 9.948], [3.951, 7.997, 9.971], [-4.324, 5.96, 11.125], [-4.018, 2.056, 11.311], [0.023, 5.998, 11.285], [-0.011, 1.954, 11.425], [-3.971, 9.991, 11.378], [2.038, 5.539, 12.852], [-1.984, 10.735, 12.853], [-2.108, 2.066, 12.982], [-2.362, 6.476, 13.03], [-6.515, 4.958, 14.209], [1.4, 7.575, 14.464], [-1.449, 4.135, 14.417], [-5.053, 7.494, 14.448], [-1.1, 9.075, 14.658], [0.9, 5.061, 14.915], [-0.874, 1.412, 15.014], [-3.322, 2.808, 15.491], [-4.808, 4.595, 16.845], [-7.49, 5.021, 17.108], [-3.864, 10.151, 16.97], [-1.599, 7.05, 16.956], [1.265, 6.583, 17.075], [-4.312, 7.375, 17.071], [-1.996, 4.304, 17.064], [0.97, 3.823, 17.142], [-2.221, 1.23, 17.272], [-1.042, 9.848, 17.212], [-0.722, 2.718, 18.883], [-3.204, 5.782, 18.81], [2.569, 5.029, 18.854], [-0.007, 8.077, 18.842], [-6.281, 3.407, 18.809], [3.03, 7.649, 18.896], [-3.519, 3.087, 18.853], [-5.864, 6.184, 18.849], [-0.37, 5.41, 18.833], [-2.718, 8.576, 18.82], [-2.309, 1.345, 20.338], [-4.744, 4.603, 20.488], [0.935, 3.826, 20.448], [-1.581, 6.971, 20.448], [-3.81, 10.14, 20.47], [0.507, 1.023, 20.636], [-1.947, 4.244, 20.67], [-4.31, 7.387, 20.714], [1.292, 6.579, 20.658], [-1.082, 9.801, 20.64], [-2.303, 1.381, 23.014], [-4.73, 4.554, 23.105], [0.871, 3.794, 23.105], [-1.486, 7.037, 23.082], [-3.926, 10.188, 23.067], [0.407, 0.927, 23.245], [-1.85, 4.202, 23.314], [-4.388, 7.341, 23.372], [1.285, 6.657, 23.258], [-1.097, 9.8, 23.3], [-0.736, 2.531, 24.906], [-3.046, 5.774, 24.855], [2.452, 5.07, 24.883], [0.153, 8.264, 24.954], [-6.387, 3.365, 24.902], [2.857, 7.777, 24.896], [-3.45, 2.968, 24.884], [-6.078, 6.067, 24.861], [-0.225, 5.515, 24.913], [-2.741, 8.595, 24.847], [-2.33, 1.413, 26.754], [-4.778, 4.606, 26.556], [0.879, 3.808, 26.537], [-1.48, 7.07, 26.583], [-3.909, 10.155, 26.661], [0.415, 0.939, 26.781], [-1.859, 4.219, 26.632], [-4.395, 7.308, 26.535], [1.376, 6.642, 26.827], [-1.142, 9.861, 26.729]]}}], "notes_on_the_results": {"notes": ["in cells 1 and 2 the two interfaces together are rich in the semiconductor's anions, as the search could choose among a face's endings and add atoms; a real contact with fewer to draw on could have another barrier", "the search could add or remove atoms at the chemical potentials given, as if from a reservoir, and the interface energy includes what that gained; had the two crystals been their only source, with pure elements left over, the same cells would give 0.89 J/m², or less if those elements reacted in turn"]}, "run_times": ["structure search with the learned potential PET-MAD, 2 runs (116 to 172 atoms): 825 to 1,110 s each on 16 vCPUs (AMD EPYC).", "r²SCAN relaxation in our DFT code, 2 runs (116 to 172 atoms): 132 to 339 s each on 16 vCPUs (AMD EPYC).", "r²SCAN single point in our DFT code (116 atoms): 664 s on 16 vCPUs (AMD EPYC).", "r²SCAN single point in our DFT code (172 atoms): 293 s on 60 vCPUs (Intel Xeon)."]}